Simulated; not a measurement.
{"formula": "MgAg2Ga2", "space_group": "I4/mmm", "property": "relaxed structure and formation energy", "method": {"name": "r²SCAN", "program": "dft", "known_error": "On alloys and other crystals with few anions or none in our tests, it missed measured formation enthalpies by 0.05 eV per atom and volumes by 1.5% on average. Its competing phases and elements may have used any of our builds. Put on one zero, their energies agreed within 0.13 meV per atom in nine of ten, but about one magnetic run in fifty ended in another state."}, "notes": ["A learned potential took the relaxation's first steps, and DFT finished it. No distortion of lower symmetry was looked for, except any that an order of spins or orbitals brings, so the crystal may be unstable against one.", "The hull is built from a list of measured and predicted phases of these elements, in the same method. Most of those were relaxed by a learned potential and then loosely by DFT, which in a few left the potential's cell as it was.", "In our tests the cohesive energies of 22 transition metals missed by 0.4 eV per atom on average, and a compound carries its elements' errors in proportion.", "The states at the Fermi level are averaged over about 0.1 eV.", "The formation energy is relative to hcp Mg, fcc Ag and α-Ga.", "Our list of phases has no other structure of this formula, so none was compared."], "structure": {"cell": {"a": 3.727, "c": 13.438}, "sites": [["Mg", "2a", 0, 0, 0], ["Ag", "4e", 0, 0, 0.3986], ["Ga", "4d", 0, 0.5, 0.25]], "relaxed_in": "r²SCAN", "before_relaxation": {"source": "a calculated one from the Alexandria database", "space_group": "I4/mmm", "cell": {"a": 3.764, "c": 13.631}, "sites": [["Mg", "2a", 0, 0, 0], ["Ag", "4e", 0, 0, 0.3994], ["Ga", "4d", 0, 0.5, 0.25]]}}, "values": {"formation_energy_eV_per_atom": 0.003, "energy_above_hull_meV_per_atom": 105, "cohesive_energy_eV_per_atom": 2.62, "band_gap_eV": 0.0, "states_at_fermi_level_per_eV_per_atom": 0.34, "unenhanced_sommerfeld_coefficient_mJ_per_K2_per_mol_of_atoms": 0.8, "density_g_per_cm3": 6.75, "volume_Å3_per_atom": 18.67, "magnetic_order": "none", "dimensions_of_bonding": 3, "is_polar": false, "nearest_neighbours_Å": {"Ga–Ga": 2.64, "Ag–Ag": 2.72, "Mg–Ag": 2.97}, "neighbours": {"Mg": "8 Ag at 2.97 Å [distorted cube]", "Ag": "1 Ag at 2.72 Å, 4 Ga at 2.73 Å and 4 Mg at 2.97 Å", "Ga": "4 Ga at 2.64 Å and 4 Ag at 2.73 Å"}, "shortest_distances_of_other_pairs_Å": {"Mg–Mg": 3.73, "Mg–Ga": 3.84}, "lowest_mixture_of_other_formulas": [{"formula": "Mg2Ga5", "space_group": "I4/mmm", "share_of_atoms": 0.438, "formation_energy_eV_per_atom": -0.137, "structure_is_from": "the Materials Project"}, {"formula": "Mg2Ag6Ga", "space_group": "P4_2/mnm", "share_of_atoms": 0.338, "formation_energy_eV_per_atom": -0.114, "structure_is_from": "Alexandria"}, {"formula": "Ag7Ga2", "space_group": "P-62m", "share_of_atoms": 0.225, "formation_energy_eV_per_atom": -0.014, "structure_is_by_analogy": true}], "energy_above_that_mixture_meV_per_atom": 105}, "notes_on_the_results": {"notes": ["No lower state came from starting with parallel spins."]}, "run_times": {"relaxation_and_ground_state": ["The learned potential PET-MAD, first guess at the structure, which DFT may not use (5 atoms): 16 s on 4 vCPUs (AMD EPYC).", "r²SCAN single point, 5 runs (5 atoms): from 5 s (400 k-points, light settings) to 10 s (400 k-points, spin-polarised, light settings) on 4 vCPUs (Intel Xeon), summing to 38 s.", "r²SCAN relaxation (5 atoms, 400 k-points, 6 steps): 16 s on 4 vCPUs (Intel Xeon).", "r²SCAN relaxation (5 atoms, 1,125 k-points, 4 steps): 4 s on 16 vCPUs (AMD EPYC).", "r²SCAN single point with band energies (5 atoms, 512 k-points, bands at 223 k-points): 21 s on 4 vCPUs (Intel Xeon).", "Together these used 7.1 vCPU-minutes."]}}